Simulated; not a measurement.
{"formula": "AgFeO2", "space_group": "P6_3/mmc", "property": "dielectric response", "method": {"name": "r²SCAN+U (U = 2.5 eV on Fe) finite displacements for the vibrations and the Born charges, by forces and Berry phases, and HSE06 perturbation theory for the electronic permittivity, at 0 K, in its magnetic order and averaged over that order's domains", "program": "dft", "known_error": "In our tests of this method on magnetic insulators in which HSE06 gave a value, most of them with a U, the electronic permittivity was typically 5% from the measured one (12 crystals, whose mean errors reached 10%), and the static one typically 7% (15, many measured at room temperature, whose mean errors reached 21%)."}, "notes": ["Perturbation theory here doesn't take r²SCAN with spin, so the electronic permittivity is HSE06's, on the same structure.", "The indices and the reflectance, at normal incidence, hold well below the gap and above the vibrations, and the polarisability is by Clausius and Mossotti's relation. A single permittivity is a mean over directions, and the single index and the reflectance follow from the mean electronic permittivity. The principal indices are listed lowest first, and the birefringence is their spread.", "Tensors have x along a and y in the plane of a and b, and a Born tensor is that of the atom at its site's listed position, with a row for each direction of the field.", "The listed frequencies are harmonic, at Γ and transverse, with each degenerate set given once. Stability away from Γ wasn't calculated.", "The remaining notes are on the crystal's structure and ground state.", "In our tests on oxides, the gap in r²SCAN with a U missed measured ones by 0.5 eV on average, and was about as often too wide as too narrow.", "r²SCAN+U can choose the wrong magnetic order, or give one to a crystal that really has none."], "caution": "The crystal's structure or ground state is in some doubt; see the notes after the results.", "structure": {"cell": {"a": 3.043, "c": 12.448}, "sites": [["Ag", "2c", "1/3", "2/3", 0.25], ["Fe", "2a", 0, 0, 0], ["O", "4f", "1/3", "2/3", 0.0823]], "relaxed_in": "r²SCAN+U (U = 2.5 eV on Fe)", "starting_structure": "a calculated one from the Materials Project"}, "values": {"static_permittivity": 13.5, "electronic_permittivity": 6.12, "ionic_permittivity": 7.35, "refractive_index": 2.47, "principal_refractive_indices": [2.385, 2.518, 2.518], "birefringence": 0.132, "reflectance_below_the_gap": 0.18, "electronic_polarisability_Å3_per_formula_unit": 7.52, "static_permittivity_tensor": [[15.9, 0, 0], [0, 15.9, 0], [0, 0, 8.52]], "electronic_permittivity_tensor": [[6.34, 0, 0], [0, 6.34, 0], [0, 0, 5.69]], "born_charges_e": [{"site": "Ag", "mean": 1.09, "tensor": [[0.67, 0, 0], [0, 0.67, 0], [0, 0, 1.93]]}, {"site": "Fe", "mean": 3.67, "tensor": [[4.19, 0, 0], [0, 4.19, 0], [0, 0, 2.63]]}, {"site": "O", "mean": -2.38, "tensor": [[-2.43, 0, 0], [0, -2.43, 0], [0, 0, -2.28]]}], "infrared_active_frequencies_cm-1": [84, 293, 329, 533], "permittivity_that_each_adds": [0.01, 0.01, 6.39, 0.93], "other_optical_frequencies_cm-1": [33, 58, 181, 217, 319, 351, 362, 607, 633, 665], "highest_polar_longitudinal_frequency_cm-1": 651}, "measured": ["Measured on AgFeO2 (3R delafossite, R-3m): highest zone-centre phonon 645 cm⁻¹ (single crystal, 300 K, Raman spectroscopy)."], "ground_state": {"method": "r²SCAN+U", "program": "dft", "energy_above_hull_meV_per_atom": 0, "magnetic_order": "antiferromagnetic"}, "notes_on_the_results": {"notes": ["Of the 7.35 that the ions add to the mean permittivity, 6.39 comes from the vibration at 329 cm⁻¹ (kinetic energy 69% O and 31% Fe) and 0.93 from that at 533 cm⁻¹ (82% O and 12% Fe). The polar vibrations' mean frequency, weighted by what each adds and taken over inverse squares, is 343 cm⁻¹.", "The lowest optical vibration's kinetic energy is 65% Fe and 35% O, and the highest one's 95% O.", "The structure's symmetry forbids piezoelectricity.", "For comparison, the crystal was relaxed again and calculated wholly in PBEsol, with a U of 3.5 eV on Fe. Its volume there is 1.3% smaller. Its gap on the k-mesh is then 1.18 eV. That gives a mean electronic permittivity of 8.96 and a static one of 17.1, with the lowest vibration at 36 cm⁻¹. That relaxation, and any run in PBEsol with phonons or Berry phases, count in this record's times, but not in its values.", "The remaining notes are on the crystal's structure and ground state.", "In its magnetic order, a distortion strains the crystal by up to 0.2%, which is averaged out in the structure that is given."]}, "run_times": {"this_property": ["r²SCAN+U finite-difference Γ-point phonons with their ground state (32 atoms, 40 k-points, spin-polarised): 12 min on 16 vCPUs (AMD EPYC).", "r²SCAN+U single point with Berry-phase polarisation, 19 runs (32 atoms, 90 k-points, spin-polarised): 24 to 83 s each on 16 vCPUs (AMD EPYC), summing to 18 min.", "HSE06 single point (32 atoms, 12 k-points, spin-polarised): 89 s on 16 vCPUs (AMD EPYC).", "HSE06 DFPT permittivity and Born charges with their ground state (32 atoms, 12 k-points, further k-points of its own for the field's response, spin-polarised): 25 min on 32 vCPUs (AMD EPYC).", "PBEsol+U single point (32 atoms, 24 k-points, spin-polarised): 43 s on 4 vCPUs (AMD EPYC).", "PBEsol+U single point (32 atoms, 108 k-points, spin-polarised): 21 s on 16 vCPUs (AMD EPYC).", "PBEsol+U relaxation (32 atoms, 24 k-points, spin-polarised, 5 steps): 18 s on 16 vCPUs (AMD EPYC).", "PBEsol+U single point with band energies, 2 runs (32 atoms, 108 k-points, spin-polarised): 30 s (bands at 18 k-points) and 40 s (bands at 58 k-points) on 16 vCPUs (AMD EPYC).", "PBEsol+U DFPT Γ-point phonons, permittivity and Born charges with their ground state (32 atoms, 72 k-points, further k-points of its own for the field's response, spin-polarised): 12 min on 16 vCPUs (AMD EPYC).", "Together these used 25 vCPU-hours."]}}